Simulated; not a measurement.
{"formula": "Nb2RuPtSn2", "space_group": "I-42d", "property": "Mössbauer parameters", "of": {"nucleus": "119Sn"}, "method": {"name": "r²SCAN", "program": "dft", "known_error": "In our tests its isomer shifts missed 27 measured ones by 0.12 mm/s on average, and its splittings were typically a quarter off, and too large for tin(II)."}, "notes": ["The parameters are for atoms at rest. Velocities are for the γ ray of 23.87 keV. The splitting has the sign of eQVzz, for the excited level's tabulated quadrupole moment Q of −132 mb (Stone, IAEA, INDC(NDS)-0833, 2021).", "The isomer shift is against CaSnO₃ or SnO₂, from the density at the nucleus by a straight line that is fitted to the measured shifts of 27 sites. How well it ranks similar crystals hasn't been tested.", "Spin–orbit coupling is left out, which can move the gradients at and beside Pt and Sn. In our tests it moved some heavy elements' by next to nothing, and Bi's in Bi₂Se₃ by over half.", "The remaining notes are on the crystal's structure and ground state.", "In an intermetallic compound, boride, carbide or silicide of a transition metal, the gap in r²SCAN can be too wide as well as too narrow."], "structure": {"cell": {"a": 6.215, "c": 12.394}, "sites": [["Nb", "8d", 0.241, 0.25, 0.125], ["Ru", "4a", 0, 0, 0], ["Pt", "4b", 0, 0, 0.5], ["Sn", "8d", 0.7531, 0.25, 0.125]], "relaxed_in": "r²SCAN", "starting_structure": "a calculated one from the Open Quantum Materials Database"}, "values": {"sites": {"Sn": {"isomer_shift_mm_per_s": 1.44, "quadrupole_splitting_mm_per_s": 0.46, "Vzz_1e21_V_per_m2": -5.07, "asymmetry": 0.8, "Vzz_axis": "at 35° to its shortest bond (to Ru)"}}}, "ground_state": {"method": "r²SCAN", "program": "dft", "energy_above_hull_meV_per_atom": 0, "magnetic_order": "none"}, "notes_on_the_results": {"notes": ["By Löwdin's projections, Sn's valence shell holds 1.32 s and 2.99 p electrons, of which the p orbital along the axis of Vzz holds 1.00 electrons, and the two across it 0.99 each on average. These counts move charge from anions to cations, so they compare only between sites with like neighbours, and to about 0.03 electron. In our tests an imbalance of under 0.2 electron followed the gradient poorly. In a few test crystals an s electron was worth about +3.6 mm/s of shift, and a p electron −0.4."]}, "run_times": {"this_property": ["r²SCAN single point with electric field gradients (12 atoms, 144 k-points): 17 s on 4 vCPUs (AMD EPYC).", "r²SCAN single point (12 atoms, 144 k-points): 25 s on 4 vCPUs (AMD EPYC).", "Together these used 2.8 vCPU-minutes."]}}